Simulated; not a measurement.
{"formula": "Li4Ca(BO3)2", "space_group": "Pnnm", "property": "point defect", "of": {"defect": "Li vacancy", "site": ["Li", "4g", 0.4854, 0.8019, 0]}, "method": {"name": "r²SCAN supercell at one k-point, searched from several starting structures in PBEsol, corrected for its size, and set against HSE06's band edges", "program": "VASP 6.6.1, with our DFT code for the band edges and the permittivity, and pydefect 0.10.1 for the correction"}, "notes": ["The remaining notes are on the crystal's structure and ground state.", "The gap in r²SCAN is typically 20 to 30% too narrow, by our tests."], "caution": "Some of these results are doubtful; see the notes after them.", "values": {"stable_charges": null, "transition_levels": null, "formation_energy_with_fermi_level_at_valence_band_top_eV": null, "formation_energy_with_fermi_level_in_mid_gap_eV": null}, "structure": {"cell": {"a": 8.055, "b": 9.211, "c": 3.464}, "sites": [["Li", "4g", 0.169, 0.4523, 0], ["Li", "4g", 0.4854, 0.8019, 0], ["Ca", "2a", 0, 0, 0], ["B", "4g", 0.2274, 0.7098, 0], ["O", "4g", 0.0711, 0.6499, 0], ["O", "4g", 0.2526, 0.8584, 0], ["O", "4g", 0.3647, 0.6188, 0]], "relaxed_in": "r²SCAN", "starting_structure": "a calculated one from the Materials Project"}, "ground_state": {"method": "r²SCAN", "program": "our DFT code", "energy_above_hull_meV_per_atom": 0, "magnetic_order": "none"}, "notes_on_the_results": {"notes": ["Charges from +3 to −1 were calculated, in a supercell of 104 atoms whose images lie 10.6 Å apart. There, at one mean-value k-point, away from Γ, VASP relaxed 17 defect structures with PBEsol, and then, with r²SCAN, the best at each charge that the defect held. A relaxation stops, often at its first step in the second functional, once it is predicted to gain under 4 meV more in the first or 8 meV in the second, and that gain is counted. One that runs out of steps may have up to 50 meV left. The size correction (after Kumagai and Oba) uses a static permittivity of 5.6 to 11.6 by axis. Of two sites it is on the one that is lowest at a charge of −1, by 0.06 eV in PBEsol. Its other charges were started only there, and on another site its levels may differ.", "The band edges are HSE06's, by our DFT code, 6.7 eV apart. Aligned by the mean electrostatic potential, HSE06's valence-band top lies 0.86 eV below r²SCAN's, and its conduction-band bottom 0.32 eV above r²SCAN's, whose gap is 5.50 eV with the supercell's settings. Unless it is said below, a deep level stays put while those edges move, so its depth changes by that edge's shift.", "The defect's levels aren't settled, since at a charge of +2 a run didn't finish or didn't settle.", "The study goes on without counting those runs of the defect, so none of the numbers below is settled. As the Fermi level rises through the gap, the defect's charge goes from 0 to −1. (0/−1) lies 2.09 eV above the valence-band top and 4.59 eV below the conduction-band bottom: its hole traps itself on a pair of O that were 2.40 Å apart. That comes from the closed shell's own orbital, counted from the band edge, which avoids the self-interaction that spreads such a carrier. This level moves with that edge, so HSE06's shift is no part of its depth. A missing state could only deepen the acceptor level.", "At a charge of −1, its 4 nearest O (at first 1.92 to 1.95 Å away) move about 0.15 Å outwards, and its nearest B (at first 2.24 Å away) moves by under 0.05 Å on average. At a charge of 0 the defect has the trapped hole. It is shared by two O, which close from 2.40 to 2.22 Å and hold 53% and 36% of its orbital.", "Formation energy, not settled: −0.10 eV with the Fermi level in mid-gap (1.15 eV at the valence-band top and −3.44 eV at the conduction-band bottom), under the conditions of growth that favour the defect most, with a chemical potential, counted from the element at 0 K, of −2.83 eV for Li, in equilibrium with O₂ gas at 1000 K and 1 bar, solid LiCaBO₃ from the Materials Project and solid LiBO₂ from the Materials Project. Under the conditions that favour it least, it costs 2.30 eV more. Where the energy is below zero, the defect would form until it had moved the Fermi level.", "At a charge of 0 the defect can capture an electron from the conduction-band bottom, which frees 4.59 eV. Its luminescence isn't settled, since its levels aren't, so these numbers are only for information. The atoms then move, by 2.1 amu^½ Å in mass-weighted distance, and give 1.52 eV to phonons, so the emission peaks at 3.07 eV. Of that relaxation, 0.50 eV is the correction for the cell's size, mostly for the ions' polarisation beyond it. The motion and its forces are only those within the cell. By the forces that set off that motion, the phonons' mean energy is 84 meV, and so the Huang–Rhys factor is 18. That makes the band 0.84 eV wide at half its height in the cold, and 0.88 eV at 300 K. The two states' parabolas cross 1.5 eV up, which is the classical barrier to capture without light. Any error in HSE06's gap passes into these energies.", "At a charge of +2 at least one starting structure didn't settle, or rearranged the whole cell, and is left out. At a charge of +2, r²SCAN's own state would be stable. It is left out, since this method can't put a further hole's energy on the same footing as the trapped first one's, so the defect may well turn positive.", "These further numbers aren't settled. States at a charge of +2 and +1 aren't counted, since this method can't put a further, loosely held hole on the same footing as the trapped first one. If they are counted, then by r²SCAN's own states, at +3, +2, +1, 0 and −1, without the trapped one, (+2/+1) lies 0.39 eV above the valence-band top, and (+1/0) lies 0.76 eV above the valence-band top."], "on_the_method": {"known_error": "This sort of defect wasn't checked systematically, but donors' levels deeper than 0.1 eV were 0.4 eV from measured ones on average, and anion vacancies' 0.6 eV; formation energies were 0.5 eV off for Schottky and Frenkel pairs, nearly all in halides, and a like calculation of neutral oxygen vacancies was 0.8 eV off."}}, "run_times": {"this_property": ["Our DFT code, r²SCAN single point (26 atoms, 40 k-points): 9 s on 4 vCPUs (Intel Xeon).", "Our DFT code, HSE06 single point with band energies (26 atoms, 24 k-points, bands at 1 k-point): 60 s on 16 vCPUs (Intel Xeon).", "Our DFT code, r²SCAN single point with band energies (26 atoms, 108 k-points, bands at 4 k-points): 11 s on 4 vCPUs (Intel Xeon).", "Our DFT code, r²SCAN DFPT Γ-point phonons, permittivity and Born charges with their ground state (26 atoms, 40 k-points, further k-points of its own for the field's response): 39 s on 16 vCPUs (AMD EPYC).", "pydefect, finite-size charge corrections, 26 runs: 2 to 4 s each on 4 vCPUs, summing to 65 s.", "Its runs, timed or not, include those on the perfect crystal, and any on an element, but not those behind its hull of competing phases."]}}